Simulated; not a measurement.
{"formula": "Mg3Au2Zn3", "space_group": "Cmcm", "property": "orbital make-up of the electronic states", "method": {"name": "r²SCAN, with Löwdin's projections of the states", "program": "our DFT code", "known_error": "In our tests on 61 crystals, our DFT code and VASP agreed within 0.05 eV on a centre and 1 point on a share nine times in ten, but another choice of orbitals often changes a share by 10 to 60% of itself, and typically moves a centre by 0.1 eV, or by 0.3 for an early metal's d and 0.7 for a metal's p."}, "notes": ["Our DFT code projects the states on free atoms' orbitals, made orthogonal by Löwdin's method, and our own script averages over energy, so counts and shares are approximate.", "A shell's centre is the mean energy of the middle 80% of its filled states, over all its element's atoms, and its marks are the means around their 10% and 90% points. Its count includes its share of the bonds, so a formally empty shell has one too.", "In our tests against measurement (in arXiv:1505.05245 and arXiv:2007.11150), r²SCAN put the d states of Zn and Cd 1.6 to 3.2 eV too high.", "Energies are from the Fermi level, and states are counted down to −12 eV, or −17 for Zn 3d. A shell may have gaps between its marks, so its centre is a mean and needn't be a level. Weight in a distant band can pull a mark far out, and the centre too.", "Densities of states are of both spins, and are converged to about 5%, except beside narrow peaks and in dips. Those at the Fermi level are averaged over about 0.1 eV, so beside a steep edge they take in its tail.", "These states are calculated without spin–orbit coupling, which would split Au 5d."], "caution": "Some of these results are doubtful; see the notes after them.", "structure": {"cell": {"a": 3.181, "b": 10.209, "c": 17.127}, "sites": [["Mg", "4c", 0, 0.1491, 0.25], ["Mg", "8f", 0, 0.4653, 0.1183], ["Au", "8f", 0, 0.2612, 0.6227], ["Zn", "4c", 0, 0.8809, 0.25], ["Zn", "8f", 0, 0.1314, 0.014]], "relaxed_in": "r²SCAN", "starting_structure": "a calculated one from the Alexandria database"}, "values": {"filled_shells": {"Au 5d": {"electrons_per_atom": 9.8, "centre_eV": -5.2, "lower_mark_eV": -6.5, "upper_mark_eV": -4.0}, "Zn 3d": {"electrons_per_atom": 10.0, "centre_eV": -7.61, "lower_mark_eV": -7.9, "upper_mark_eV": -7.0}}, "states_at_the_fermi_level_per_eV_per_atom": 0.31, "mean_states_per_eV_per_atom_in_ranges_from_the_fermi_level": {"−1.5 to 0 eV": 0.31, "−0.3 to 0 eV": 0.31, "0 to 0.3 eV": 0.31, "0 to 1.5 eV": 0.25}, "shares_at_the_fermi_level_percent": {"Au 5d": 4, "Zn 3d": 1, "the rest": 96}, "states_at_the_fermi_level_per_eV_per_atom_of_its_element": {"Au 5d": 0.047, "Zn 3d": 0.005}}, "ground_state": {"method": "r²SCAN", "program": "our DFT code", "energy_above_hull_meV_per_atom": 62, "magnetic_order": "none"}, "notes_on_the_results": {"notes": ["Within 1.5 eV of the Fermi level the density of states, per eV and atom and averaged over about 0.1 eV, is highest (0.34) at −0.75 eV. Within 1.5 eV of the Fermi level it is lowest (0.21) at +0.90 eV.", "The rest of the states lies in shells that aren't named, such as most elements' outer s, or in no orbital, as between the atoms. At the Fermi level it is so large that the named shells are a poor description. Most metals' empty p shells aren't projected on, so their neighbours' counts and shares take in part of that weight."]}, "run_times": {"this_property": ["Our DFT code, r²SCAN single point with density of states (16 atoms, 432 k-points, 1,936-point k-mesh for the density of states): 85 s on 16 vCPUs (AMD EPYC)."]}}